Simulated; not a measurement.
{"formula": "Be", "space_group": "P6_3/mmc", "property": "the elastic constants, and the bulk, shear and Young's moduli", "method": {"name": "small strains, starting from the crystal as relaxed in AM05", "program": "VASP 6.6.1", "run_in": "AM05", "as_run": ["VASP strained the relaxed crystal, in AM05."], "in_general": "The cell is strained slightly along each independent direction, its atoms are relaxed, and the elastic constants are read from the stresses, in the ground state's own method and magnetic order. The moduli are Hill's means for a dense polycrystal at 0 K. They say how a perfect crystal gives at first, and nothing of when it yields or breaks. Our DFT code, VASP or ABINIT gives the forces and stresses, and our own scripts fit the constants to them. Outside our DFT code they also relax the atoms, and they correct VASP's stress for its cutoff."}, "notes": ["VASP strained the relaxed crystal, in AM05."], "values": {"bulk_modulus_in_GPa": 124, "shear_modulus_in_GPa": 160, "Young's_modulus_in_GPa": 335}, "structure": {"cell": {"a": 2.261, "c": 3.562}, "sites": [["Be", "2c", "1/3", "2/3", 0.25]], "relaxed_in": "AM05", "starting_structure": "a measured one from the Crystallography Open Database"}, "notes_on_the_results": {"notes": ["Elastic constants in GPa (atoms relaxed under strains of about 2%, x along a and y in the plane of a and b): C₁₁ = 315, C₁₂ = 29.6, C₁₃ = 8.3, C₃₃ = 395, C₄₄ = 166.", "A polycrystal, by Hill's mean: bulk modulus 124 GPa, shear modulus 160 GPa, Young's modulus 335 GPa, Poisson's ratio 0.05."]}, "run_times": {"this_calculation": ["The learned potential PET-OMat, finite-difference Hessian to precondition DFT's relaxation, 4 runs (2 atoms): 1 to 9 s each on 4 vCPUs (Intel Xeon), summing to 20 s.", "VASP, AM05 relaxation in a fixed cell for the elastic constants, 4 runs (2 atoms, 29,808 k-points): from 19 s (1 step) to 5.8 min (3 steps) on 16 vCPUs, summing to 11 min.", "Together these used 2.9 vCPU-hours."]}}